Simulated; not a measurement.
{"step": "Si3H8* → SiH3SiH2SiH2* + H*", "covered_by": "(Cp)*, 3 in the cell, or 1.9 a nm²", "abbreviations": {"Cp": "cyclopentadienyl, C5H5"}, "face": "CoSi(100)", "about": "Part of a network of reactions for the thermal atomic layer deposition of CoSi on itself. The slab was cut from the crystal at rev-vdW-DF2's lattice (a = 4.419 Å), and is 7.5 Å thick, with its lowest 50% of atoms held and Co and Si outermost. In rev-vdW-DF2 it had the lowest surface energy, by only 1 to 3%, of 29 endings of 6 low-index faces that aren't polar, each in its smallest cell, at chemical potentials midway between those of the film's equilibria with its two neighbouring solids. In rev-vdW-DF2's tests of this slab with Cl, CO and an adatom, a finer k-mesh than the energies' moved an energy of adsorption by up to 0.008 eV (0.5%), a wider cell (where the site was the same) by 0.005 eV (0.3%), and more held layers by 0.01 eV (0.7%), where the percentages are of those energies' mean size. The clean slab has no moment in rev-vdW-DF2, but r²SCAN+rVV10 has a magnetic state that is 20 meV an atom lower, which isn't used.", "method": "Plane-wave PAW DFT in our DFT code. rev-vdW-DF2 made the structures and vibrations, from starts that learned potentials proposed, and r²SCAN+rVV10, optB88-vdW and RPBE are single points on those structures. optB88-vdW is close kin to rev-vdW-DF2, so their agreement shows little. RPBE has no dispersion, so it binds large fragments too weakly, to the slab and to each other. A star marks what is adsorbed. Energies are electronic, with no zero-point energy unless they say so. PET-MAD ran with D3 dispersion. The slab is Co64Si64, with its lowest 64 atoms held, in a cell of 1.56 nm² by 25 Å, with a dipole correction. Its k-mesh is 2×2 shifted for structures and 2×2 shifted for energies, which are extrapolated from a Gaussian smearing of 0.2 eV. Each energy had a search for lower electronic states. rev-vdW-DF2's also tested for a magnet, and the other methods have spin only where it found one. In a bond or a structure the slab's atoms are marked (s) and the layer's (l), and z is from the slab's highest atom under the layer alone. Atoms count as bonded within 1.22 times the sum of their covalent radii plus 0.1 Å, and hollows of different stacking aren't told apart. Wavenumbers are with the slab held still, so by the reduced mass the stretch of a bond to one of its atoms is too low, by up to about half where that atom is much the lighter. The layer is held still too, so the stretch of a heavy atom's bond to one of its light atoms can be several times too low. The layer's copies are spectators, and whatever the equation names is added to them. Every structure has that same count, which stay whole on the slab but are arranged anew, and its energy is taken against the layer alone, as its own search arranged it, which needn't be the lowest way. What is added can squeeze the spectators into the rest of a small cell, which can cost more than on a wide face at this coverage. Only a metal atom that is added, bare or in a complex, may bond to spectators, and not if one of its ligands is their like. Any other bond to one counts as another species, and so as another step. Whether such a layer would form, or last at a process's temperature, isn't tested here. Each reactant and product is at its lowest found, in a cell of its own with the whole layer. But Si3H8* was sought by landing the free molecule, so a lower form may lie behind a barrier. A path may pass through such a form, and the values still count from the given one.", "the_layer_alone_in_rev-vdW-DF2": {"copies_by_their_bonds": {"C to 1 Co (×2); C to 1 Si": 3}}, "search": "The learned potential PET-MAD began 18 scans and 40 guesses with the bonds half made, tried tops in 96 further arrangements of the spectators, and refined the lowest. DFT tried 3 of its lowest paths, and a lower one may exist. Moves between sites, of the spectators too, are taken to be faster than the step.", "known_errors": ["Against 15 barriers of small molecules on Ru, Rh, Ir and NiAl, derived from measurements (three are those of functionals that match molecular beams, one of them RPBE), the mean absolute error was 0.41 eV (46% of the mean size) in rev-vdW-DF2, 0.50 (55%) in r²SCAN+rVV10, 0.35 (39%) in optB88-vdW and 0.16 (18%) in RPBE. On average rev-vdW-DF2 put the 7 from the gas 0.56 eV (77%) too low, the 5 splittings on the surface 0.29 eV (31%) too low and the 3 recombinations 0.28 eV (22%) too high. In rev-vdW-DF2, 29 differences between them of over 0.2 eV (0.87 on average) were 58% off, and 86% had the right sign. So rev-vdW-DF2 missed our pass mark (0.2 eV and 25%, with differences under 50% off and 85% right in sign). RPBE met it. Trends between faces are barely tested. No measured case had a halogen, a precursor or a large ligand, or was on Mo or a silicide.", "That check is of clean faces. Among spectators only two values were checked, water's binding among O on Ru and CO's barrier to burning among O on Rh (with 0.44 of a layer, against the measured 0.5), and the mean absolute error was 0.18 eV (20% of the mean size) in rev-vdW-DF2, 0.33 (37%) in r²SCAN+rVV10, 0.18 (21%) in optB88-vdW and 0.27 (30%) in RPBE. These are too few for a pass.", "A lower arrangement may exist. A fragment that is no step's reactant has seldom had such a start.", "Of 161 random states and tops on covered faces, a search twice as long from another seed found one lower by over 0.1 eV for 29 (18%), by 1.12 eV at most, and only a higher one for 25. It found one for 1 of the 2 that had none.", "In 14 random cases with no spin in the narrower cells, VASP's r²SCAN+rVV10 gave the saddles' heights over their two ends within 0.008 eV of this program's on average (1.0% of their mean size), and 0.04 eV at worst."], "outcome": "The top is a saddle that was converged on DFT's forces, with a negative curvature along its mode. DFT relaxations from its two sides gave the structures before and after it. Those could stop at 0.05 eV/Å, so either may be a shelf and no true minimum.", "top_above_the_reactants_eV": {"covered": {"rev-vdW-DF2": 0.27, "r²SCAN+rVV10": 0.38, "optB88-vdW": 0.28, "RPBE": 0.25, "range": "0.13 eV, 44% of their mean size (0.11 eV without RPBE)"}, "clean": {"rev-vdW-DF2": 0.22, "r²SCAN+rVV10": 0.34, "optB88-vdW": 0.22, "RPBE": 0.21}}, "top_above_the_free_molecule_eV": {"covered": {"rev-vdW-DF2": -2.85, "r²SCAN+rVV10": -3.24, "optB88-vdW": -2.53, "RPBE": -1.09, "range": "2.15 eV, 89% of their mean size (0.71 eV without RPBE)", "signs": "agree"}, "clean": {"rev-vdW-DF2": -3.25, "r²SCAN+rVV10": -3.67, "optB88-vdW": -2.94, "RPBE": -1.89}}, "top_above_the_products_eV": {"covered": {"rev-vdW-DF2": 0.69, "r²SCAN+rVV10": 0.96, "optB88-vdW": 0.61, "RPBE": 0.68, "range": "0.35 eV, 48% of their mean size (0.35 eV without RPBE)"}}, "reaction_energy_eV": {"covered": {"rev-vdW-DF2": -0.42, "r²SCAN+rVV10": -0.58, "optB88-vdW": -0.32, "RPBE": -0.43, "range": "0.26 eV, 59% of their mean size (0.26 eV without RPBE)", "signs": "agree"}}, "rise_of_the_top_from_the_clean_face_eV": {"rev-vdW-DF2": 0.4, "r²SCAN+rVV10": 0.43, "optB88-vdW": 0.41, "RPBE": 0.8, "range": "0.40 eV, 78% of their mean size (0.03 eV without RPBE)", "signs": "agree"}, "entrance": "PET-MAD pressed the molecule through the layer onto the slab and lifted it off in several ways, and DFT relaxed only the highest point of the lowest one or two, with the height of its centre held and springs that keep its bonds from stretching far, which can raise it. A point whose layer then moved by over 0.8 Å is passed over, so the easiest way in may be lower. It lay 5.0 Å from the slab, and at -0.25 eV against the free molecule in rev-vdW-DF2. So no clear barrier over the gas was seen, but the potential may hide one further in.", "rates": {"about": "By transition-state theory, at kT/h over the highest in free energy of the top and the two sides, with no tunnelling, diffusion or count of equivalent paths. Where two fragments meet, a constant is per site, and is to be multiplied by both coverages. The adsorbate's atoms vibrate harmonically on a rigid slab, with imaginary modes and those under 50 cm⁻¹ raised to that, which understates the entropy of what is loosely bound. They leave out the layer's own vibrations and the entropy of its arrangements.", "°C": [200, 300, 400], "forward": {"rev-vdW-DF2_zero_point_change_to_the_top_eV": -0.06, "rev-vdW-DF2_prefactor_over_the_top_at_300_°C_per_s": "1.8e+13", "log10_rate_constant_per_s": {"rev-vdW-DF2": [10.9, 11.4, 11.7], "r²SCAN+rVV10": [9.8, 10.4, 10.9], "optB88-vdW": [10.8, 11.3, 11.6], "RPBE": [11.1, 11.6, 11.9], "range": [1.3, 1.2, 1.0], "range_without_RPBE": [1.1, 1.0, 0.8]}}, "backward": {"rev-vdW-DF2_zero_point_change_to_the_top_eV": 0.0, "rev-vdW-DF2_prefactor_over_the_top_at_300_°C_per_s": "1.3e+13", "log10_rate_constant_per_s": {"rev-vdW-DF2": [5.7, 7.0, 8.0], "r²SCAN+rVV10": [2.9, 4.7, 5.9], "optB88-vdW": [6.6, 7.8, 8.6], "RPBE": [5.8, 7.1, 8.0], "range": [3.7, 3.1, 2.7], "range_without_RPBE": [3.7, 3.1, 2.7]}}, "from_the_gas": {"about": "Of an ideal gas that is trapped at every collision, and then either leaves or takes this step, on 15 sites a nm². It assumes a free way to where the path begins, which may be a ready hole in the layer, so the real chance may be orders of magnitude lower.", "collisions_per_site_and_s_at_10_Pa": [8400.0, 7600.0, 7000.0], "log10_chance_per_collision_if_the_way_in_is_free": {"rev-vdW-DF2": [0.0, 0.0, 0.0], "r²SCAN+rVV10": [0.0, 0.0, 0.0], "optB88-vdW": [0.0, 0.0, 0.0], "RPBE": [0.0, 0.0, 0.0], "range": [0.0, 0.0, 0.0], "range_without_RPBE": [0.0, 0.0, 0.0]}}}, "in_rev-vdW-DF2": {"apart": {"Si3H8*": "Si to 1 Co; H to 1 Co (×3); Si to 1 Co and 1 Si (×2)", "H*": "H to 1 Co", "SiH3SiH2SiH2*": "Si to 2 Co and 2 Si; H to 1 Co (×3); Si to 1 Co and 1 Si (×2)"}, "along_the_path": {"before": {"eV_against_the_top_on_the_structures_mesh": -0.08, "parting_Si1–H2_Å": 1.76, "bonded": "Si to 1 Co (×3); H to 1 Co (×3)"}, "top": {"eV_against_the_top_on_the_structures_mesh": 0.0, "parting_Si1–H2_Å": 2.2, "bonded": "Si to 1 Co and 1 Si; H to 1 Co (×3); Si to 1 Co (×2)"}, "after": {"eV_against_the_top_on_the_structures_mesh": -0.06, "parting_Si1–H2_Å": 2.6, "bonded": "Si to 1 Co and 1 Si; H to 2 Co; Si to 1 Co (×2); H to 1 Co (×2)"}}, "at_the_top": {"bonds_to_the_slab_Å": {"Si1–Co(s)": [2.29], "Si1–Si(s)": [2.89], "H2–Co(s)": [1.52], "Si5–Co(s)": [2.35], "H6–Co(s)": [1.5], "Si8–Co(s)": [2.31], "H10–Co(s)": [1.51]}, "own_bonds_Å": {"Si1–H3": 1.52, "Si1–H4": 1.51, "Si1–Si5": 2.41, "Si5–H6": 1.79, "Si5–H7": 1.52, "Si5–Si8": 2.42, "Si8–H9": 1.51, "Si8–H10": 1.83, "Si8–H11": 1.52}, "bader_charge_e": -0.17, "bader_charges_e": {"Si1": 1.44, "Si5": 0.89, "Si8": 1.54}, "work_function_eV": {"the_layer_alone": 4.33, "with_it": 4.59}, "wavenumbers_cm-1": "447i 97 128 139 174 212 246 264 296 338 388 414 429 469 487 572 632 647 663 677 697 824 889 896 941 1827 1875 1936 1977 1994 2009 2016 2051", "to_the_nearest_spectators_Å": ["H6–H(l) 2.02", "Si1–H(l) 3.00", "Si1–H(l) 3.05"], "structure_Å": "Si1 0.00 0.00 1.86; H2 1.31 -1.42 0.81; H3 -0.35 -0.88 3.04; H4 1.32 0.64 2.24; Si5 -1.56 1.83 1.87; H6 -3.28 1.93 1.37; H7 -2.25 1.73 3.23; Si8 -0.52 4.02 2.00; H9 0.52 3.89 3.08; H10 0.38 5.46 1.33; H11 -1.62 4.84 2.64; Si(s) -2.04 -0.34 -0.16; Co(s) 0.13 -1.17 -0.12; Co(s) -2.90 1.78 -0.07; Co(s) 0.09 4.91 -0.05; H(l) -4.87 2.32 2.56; H(l) 0.74 -2.82 2.55; H(l) -2.37 -1.72 2.73"}}, "notes": ["Some of the clean face's values are from a cell of another width.", "The clean face's top is no saddle."], "doubts": ["Some of these results are doubtful; see the notes after them."], "notes_on_the_results": {"doubts": ["In rev-vdW-DF2 1 of 4 starts of Si3H8* didn't stay as they were. The lowest of those became SiH3SiH2SiH2* + H*, 0.04 eV below the given state, which may be short-lived.", "On PET-MAD 21 of 56 starts of Si3H8* broke up, so it may split where it reaches the slab, as most of those starts put it in a ready hole in the layer. Its state is only the lowest that stayed whole.", "In rev-vdW-DF2 2 of 4 starts of Si3H8* on the clean face didn't stay as they were. The lowest of those became SiH3SiH2SiH2* + H*, 0.19 eV above the given state, which may be short-lived.", "On PET-MAD 58 of 112 starts of Si3H8* on the clean face broke up, so it may split as it lands. Its state is only the lowest that stayed whole.", "In rev-vdW-DF2 1 of 3 starts of SiH3SiH2SiH2* on the clean face didn't stay as they were. The lowest of those became SiH3SiHSiH2* + H*, 0.14 eV above the given state, which may be short-lived."]}, "run_times": ["a search for a fragment's layers with the learned potential PET-MAD (228 atoms): 5,561 s on 16 vCPUs (AMD EPYC).", "anneals by molecular dynamics, and relaxations with a learned potential, and not DFT (158 atoms): 165 s on one shared H100.", "relaxations with a learned potential, and not DFT (158 atoms): 2 s on one shared H100.", "rev-vdW-DF2 relaxation of a slab in our DFT code, 4 runs (158 atoms): 248 to 273 s each on 16 vCPUs (AMD EPYC).", "rev-vdW-DF2 single point on a slab in our DFT code, with a search for lower electronic states, 3 runs (158 to 169 atoms): 77 to 5,507 s each on 16 vCPUs (AMD EPYC, Intel Xeon).", "a search for a fragment's poses with the learned potential PET-MAD (139 atoms): 1,536 s on 16 vCPUs (AMD EPYC).", "a search for a step's saddles with the learned potential PET-MAD, 2 runs (139 to 169 atoms): 1,821 to 2,492 s each on 16 vCPUs (AMD EPYC).", "a search for a fragment's poses among spectators with the learned potential PET-MAD (169 atoms): 1,435 s on 16 vCPUs (AMD EPYC).", "rev-vdW-DF2 search for a saddle and its ends in our DFT code, with the learned potential PET-MAD choosing the steps (169 atoms): 1,350 s on 16 vCPUs (Intel Xeon).", "r²SCAN+rVV10 single point on a slab in our DFT code, with a search for lower electronic states, 2 runs (158 to 169 atoms): 296 to 319 s each on 16 vCPUs (AMD EPYC).", "optB88-vdW single point on a slab in our DFT code, with a search for lower electronic states, 2 runs (158 to 169 atoms): 54 to 69 s each on 16 vCPUs (AMD EPYC).", "RPBE single point on a slab in our DFT code, with a search for lower electronic states, 2 runs (158 to 169 atoms): 36 to 49 s each on 16 vCPUs (AMD EPYC).", "rev-vdW-DF2 force constants of an adsorbate by finite differences in our DFT code, 2 runs (169 atoms): 693 to 801 s each on 16 vCPUs (AMD EPYC)."]}